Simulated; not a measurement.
{"formula": "Zn2(BO3)Br", "space_group": "R-3c", "property": "effective masses", "method": {"name": "r²SCAN without spin–orbit coupling or phonons, as the bare bands' conductivity masses, averaged over each edge's carriers at 300 K", "program": "The DFT code and BoltzTraP2 26.3.1", "known_error": "We have no test on bands as narrow as its holes', whose masses depend strongly on the functional, and whose real carriers often hop as small polarons, while in our tests the electrons' masses of 12 semiconductors were 8% off HSE06's."}, "notes": ["A carrier's mass is the harmonic mean over directions.", "The distance to the next band is the least at one k-point, among the states within 0.1 eV of the edge.", "The remaining notes are on the crystal's structure and ground state.", "The gap in r²SCAN is typically 20 to 30% too narrow, by our tests."], "structure": {"cell": {"a": 4.979, "c": 36.969}, "sites": [["Zn", "12c", 0, 0, 0.0654], ["B", "6a", 0, 0, 0.25], ["O", "18e", 0.2758, 0, 0.25], ["Br", "6b", 0, 0, 0]], "relaxed_in": "r²SCAN", "starting_structure": "a calculated one, made by putting other elements into a structure from the Materials Project or the Crystallography Open Database and relaxing it with the learned potential PET-OMat"}, "values": {"electron_mass_mₑ": 0.46, "electron_masses_by_direction_mₑ": {"in the ab plane": 0.5, "along c": 0.4}, "electron_density_of_states_mass_mₑ": 0.46, "effective_density_of_conduction_states_at_300_K_per_cm3": 7.7e+18, "conduction_bottom_at": "Γ", "distance_to_the_next_conduction_band_eV": 1.28, "hole_mass_mₑ": 7.6, "hole_masses_by_direction_mₑ": {"in the ab plane": 8.7, "along c": 6.2}, "hole_density_of_states_mass_mₑ": 8.7, "effective_density_of_valence_states_at_300_K_per_cm3": 6.4e+20, "valence_top_at": "Γ", "distance_to_the_next_valence_band_eV": 0.0}, "ground_state": {"method": "r²SCAN", "program": "dft", "energy_above_hull_meV_per_atom": 23, "magnetic_order": "none"}, "notes_on_the_results": {"notes": ["Two bands meet at the valence top, to within 5 meV."]}, "run_times": {"this_property": ["r²SCAN single point with band energies (14 atoms, 49 k-points, bands at 32 k-points): 20 s on 4 vCPUs (Intel Xeon).", "r²SCAN single point with band energies, 4 runs (14 atoms, 49 k-points): from 11 s (bands at 120 k-points) to 24 s (bands at 320 k-points) on 16 vCPUs (Intel Xeon), summing to 68 s.", "BoltzTraP2, band interpolation and Boltzmann transport (14 atoms, 6 bands, 266 irreducible k-points): 5 s on 4 vCPUs (AMD EPYC).", "Together these used 20 vCPU-minutes."]}}